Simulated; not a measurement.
{"title": "A matched pair for the selective deposition of TaN: Ta(NMe₂)₅, with SiMe₂(NMe₂)₂ as the inhibitor, on TaN(100) and on SiO₂", "precursor": "Ta(NMe₂)₅ [pentakis(dimethylamido)tantalum]", "inhibitor": "SiMe₂(NMe₂)₂ [bis(dimethylamino)dimethylsilane]", "co-reactant": "NH₃ [ammonia]", "series": ["Selective deposition: Ta(NMe₂)₅ [pentakis(dimethylamido)tantalum], after each inhibitor, on two surfaces. The first is bare cubic TaN(100), distorted, and the second is amorphous SiO₂ with 4.1 OH per nm²"], "method": "Plane-wave PAW DFT, on periodic slabs. Learned potentials quenched any glass and proposed the poses and paths, and r²SCAN+rVV10 refined the lowest, so it gives the structures, bond lengths and charges. The other functionals' energies are single points on those structures, with hybrids only where the slab has a gap. A lower pose or path may exist, and only a few sorts of first reaction were searched. On a layer those were up to three sorts at what is left of the surface, and one attack on the inhibitor.", "known_errors": "Such calculations failed our test of whether they predict a measured selectivity. A kinetic rule, which we fixed beforehand, turned their energies into a call of growth on one surface, on the other, or with no selectivity. It was right for 22 of 50 published cases (44%), where always saying “no selectivity” is right for 25. Of the 25 selective cases it got 6 and had 3 backwards, and it called 9 of the other 25 selective. Where all the functionals agreed it was right for 19 of 38. On 24 further cases it got 11, as does that same guess. This tests the slabs, the energies and that rule together, and says nothing of any one energy's accuracy. The simpler comparisons of rates that are given here weren't tested themselves, and neither they nor the methods' agreement should be read as a forecast of whether or where a film grows. Each surface is one small, ideal patch, which is taken to stay as it is. A rate is that of the most reactive site that was found, however scarce, so a face with few such sites can seem as reactive as one with many. Steps, grain boundaries, dirt, later reactions, the precursor's decomposition in the gas and the growth of nuclei are left out, so a ratio of first steps' rates isn't a film's selectivity. This method's transition states missed our check against measurements: r²SCAN+rVV10 put 18 of 19, mostly of small molecules on silicon and metals, lower against the gas than experiments do, and was off by 0.38 eV on average (76% of their mean size, or 3.7 decades in a rate at 250 °C), and rev-vdW-DF2 by 0.30 eV (59%). A second check judged r²SCAN+rVV10's mean errors by pass marks that we fixed beforehand. Its measurements are mostly of small molecules, and its desorptions mostly of weakly bound ones, near 200 K. The 55 free-energy barriers to desorption from metals were 22% off, mostly too high, which passes, but is no better than guessing one value for all (rev-vdW-DF2 was 30% off, mostly too low, and misses). Without Au and Ag r²SCAN+rVV10's error is 32%, which would miss. The 31 on bare oxides and graphite were 18% off, which passes (rev-vdW-DF2 was 29% off, and misses). The 20 prefactors of desorption were 1.5 decades off, mostly too high, which only just passes, but is no better than guessing one value for all. The 16 free-energy barriers to a first reaction on metals were 26% off, mostly too low, which misses (rev-vdW-DF2 was 26% off, mostly too low, and misses). The 14 free-energy barriers to a layer's decomposition on metals were 51% off, mostly too high, which misses, and is no better than guessing one value for all (rev-vdW-DF2 was 50% off, and misses). The worst was four times too high, in a perfect layer that left its fragments no free site, and 3 more layers gave no value. The 10 chances that a precursor reacts at a collision were 4.2 decades off, too high in 8, which misses, and is no better than guessing one value for all (rev-vdW-DF2 was 4.0 decades off, too high in 8, and misses). About half of those references are our estimates from the dose that saturates a face, whereas the calculation is for its best site. The 12 chances that H₂ or CH₄ reacts at a collision with a metal were 1.6 decades off, too high in 12, which passes (rev-vdW-DF2 was 1.0 decades off, too high in 10, and passes). The 43 full layers' densities were 27% off, which misses. On metals the outcome was right for 42 of 43 molecules that react on heating, and 18 of 27 that leave whole, which misses. Another 5 of its slowest cases hadn't ended. No rate was checked for a precursor of Mo, Ru or Hf, on a native oxide, or for any precursor on a layer. The TaN(100) slab isn't in its lowest form. The values here count from the slab as it was prepared, unless they say otherwise. We didn't test whether a state has taken a lower form. Our TaN(100) has only three planes, which may be too few. The SiO₂ slab isn't in its lowest form. The values here count from the slab as it was prepared, unless they say otherwise.", "definitions": "Energies are electronic ones, in eV, with no zero-point term. A binding energy, a top and a reaction energy count from the surface and the molecule apart, and are negative where they lie lower. A reaction's top is its highest saddle, or what stands in for one, and its products may lie higher still. Its barrier is that top above the whole molecule's bound state, as it's given. No barrier was searched between that state and the gas or a path's start, so the desorption barrier is taken as the binding's size. A reaction's values are those of the site where its path was followed, and its product may lie lower at another. A table of the fastest reaction's rates takes each method's own fastest at each temperature. But on a layer each reaction's way in from the gas was followed too, and gives the top where it's the harder step. A layer's loss counts from the intact layer, with any co-reactant apart. It's that of one of the better-held molecules, so a weaker one may go sooner, and the last ones later. A method that has no value for it is given r²SCAN+rVV10's in the fates. Those and the uptakes are a freshly dosed layer's, before any co-reactant. A star marks what is bound to the surface, and ·H a molecule or ligand that has taken up a hydrogen.", "rates": {"about": "Rates are by transition-state theory, from each named method's energies on r²SCAN+rVV10's structures, with a value for each temperature. The spread is the range of the methods' logarithms. rev-vdW-DF2 and optB88-vdW are close kin, so their agreement shows little. Gases are ideal, with their translation, rigid rotation, symmetry number and spin. Calculated vibrations are r²SCAN+rVV10's harmonic ones, of the whole molecule and of the surface's light atoms that it engages. A small imaginary one counts as real, and any under 50 cm⁻¹ is raised to that. Estimated vibrations come from a rule of ours, which turns a gas's rigid motions into soft vibrations and is fitted to calculated ones, so their prefactors are only typical ones. On 919 calculated states, most of them outside that fit, it misses the free energy's thermal part by 12% on average (about 13-fold in a rate at 280 °C), and by far more with bulky ligands, so it's shifted to match a like calculated state where there is one. For a bulky precursor that is bonded or reacting on an insulator's layer, that shift instead comes from fits of ours to how tightly its structure is held, made on about 4,000 calculated states. With each face left out in turn, they miss those states' thermal part by 5% on average (about threefold in a rate at 250 °C). They're less sure in the most crowded states, and at a top that is no saddle. On a conductor's layer the same fits are used, and are less sure, since they were made on insulators. They're corrected there by half of their mean miss on the clean face, for that precursor or else for others. Every site is taken to cover 0.2 nm², to match the calculated one, to ignore its neighbours and to trap each molecule that strikes it while it's empty. Desorption follows from that by detailed balance. “At once” marks a constant over kT/h, about 10¹³ s⁻¹, where this theory fails and no spread is given. A reaction's rate is how fast an unreacted site is converted for good, if that were its only reaction. A product can fall back until its by-product leaves, or until a further step uses it up, which is assumed to take a second. Only the time that a site spends unreacted is counted, so a rate can exceed that step's. A layer's group that leaves as a molecule counts as lost only once it's in the gas. The rate includes the wait for a molecule, so it can't exceed the collisions, and methods that all reach that limit may still differ on the barrier. Tunnelling, other conformers and a weakly bound molecule's free gliding are left out, so the spread isn't the whole error. These are single steps on an ideal face, and not rates of growth.", "celsius": [150, 250, 350], "pressures_Pa": {"precursor": 10, "inhibitor": 100, "co-reactant": 100}}, "surfaces": {"TaN(100)": {"is": "bare cubic TaN(100), distorted", "note": "Real cubic TaN has vacancies. This perfect, thin slab distorts, which lifts one top N in four and lowers the energy by about 0.17 eV for each top Ta. That pattern is this cell's, not a measured one, and an adsorbate can change it.", "work_function_eV": {"r²SCAN+rVV10": 3.34}}, "SiO₂": {"is": "amorphous SiO₂ with 4.1 OH per nm²", "note": "This is one patch of 1.5 nm² of one glass, whose sites differ from each other and from other patches'. It has strained small rings, and hollows about 5 Å deep.", "slab's_band_edges_from_the_vacuum_eV": {"r²SCAN+rVV10": {"highest_filled": -8.15, "lowest_empty": -1.93}, "HSE06-D3(BJ)": {"highest_filled": -9.09, "lowest_empty": -1.75}}}}, "precursor_on_the_clean_surfaces": {"TaN(100)": {"cell": "1.54 nm², 96 atoms before the gas, 3×3 k-points and 510 eV", "doubts": ["Some of these results are doubtful; see the notes after them."], "whole_molecule": {"held_by": "1 bond between its Ta and the face's N and 3 bonds between its N and the face's Ta", "shortest_distances_Å": {"its Ta to the face's N": 1.99, "its N to the face's Ta": 2.21}, "its_most_stretched_bond": "Ta–N, by 21%", "bader_charge_of_the_bound_molecule_e": -0.54, "binding_energy_eV": {"r²SCAN+rVV10": -3.36, "rev-vdW-DF2": -2.42, "optB88-vdW": -2.8, "spread": "0.94 eV (28%)"}, "vibrations": "calculated", "desorption": {"log10_prefactor_per_second_at_250_C": 23.8, "log10_rate_constant_per_second": {"r²SCAN+rVV10": [-14.8, -7.4, -2.4], "rev-vdW-DF2": [-3.5, 5.3], "optB88-vdW": [-8.1, -2.0]}}}, "fastest_reaction_by_r²SCAN+rVV10_at_250_C": {"equation": "Ta(NMe₂)₅ → Ta(NMe₂)₄* + NMe₂*", "doubts": ["Some of these results are doubtful; see the notes after them."], "sort": "scission of its Ta–NMe₂ bond", "lengths_at_its_top_Å": {"Ta–N, parting": 3.96}, "bader_charge_of_the_gas's_atoms_at_its_end_e": -0.87, "reaction_energy_eV": {"r²SCAN+rVV10": -5.32, "rev-vdW-DF2": -4.28, "optB88-vdW": -4.69, "spread": "1.04 eV (20%)"}, "vibrations": "calculated", "log10_prefactor_per_second_at_250_C": 14.4, "notes_on_the_results": {"doubts": ["One of its bonds parts where no saddle was located, so its saddle is that of another stage."]}}, "notes_on_the_results": {"doubts": ["The face has rearranged under the bound molecule, in that 2 of its Ta–N bonds parted. The binding includes that, and no barrier to it was searched for.", "The bound molecule has a bond far longer than in the gas (Ta–N, by 21%), so it's only loosely called whole.", "The single point of the bound molecule has a force of 0.13 eV/Å, where the run that made its structure had 0.03. That run had no spin, and the single point has moments.", "The program warned of the electronic state or energy of the bound molecule (changed order)."]}}, "SiO₂": {"whole_molecule": {"held_by": "2 hydrogen bonds between its N and the face's H", "shortest_distances_Å": {"its N to the face's H": 1.66}, "its_most_stretched_bond": "Ta–N, by 6%", "bader_charge_of_the_bound_molecule_e": 0.17, "binding_energy_eV": {"r²SCAN+rVV10": -1.24, "rev-vdW-DF2": -1.12, "optB88-vdW": -1.49, "HSE06-D3(BJ)": -1.28}, "vibrations": "calculated", "desorption": {"log10_prefactor_per_second_at_250_C": 19.8, "log10_rate_constant_per_second": {"r²SCAN+rVV10": [5.8, 8.5, 10.3], "rev-vdW-DF2": [7.3, 9.7, 11.3], "optB88-vdW": [2.9, 6.1, 8.3], "HSE06-D3(BJ)": [5.3, 8.1, 10.0], "ωB97M-V": [6.3, 8.9, 10.6], "spread": [4.4, 3.6, 3.0]}}}, "fastest_reaction_by_r²SCAN+rVV10_at_250_C": {"equation": "O–H* + Ta(NMe₂)₅ → O–Ta(NMe₂)₄* + HNMe₂", "doubts": ["Some of these results are doubtful; see the notes after them."], "sort": "exchange of its NMe₂ with the face's O–H", "lengths_at_its_top_Å": {"O–H, parting": 1.13, "H–N, forming": 1.36, "Ta–O, forming": 3.22}, "reaction_energy_with_the_by_product_in_the_gas_eV": {"r²SCAN+rVV10": -1.57, "rev-vdW-DF2": -1.45, "optB88-vdW": -1.75, "HSE06-D3(BJ)": -1.73, "ωB97M-V": -1.64, "spread": "0.30 eV (19%)"}, "vibrations": "calculated", "log10_prefactor_per_second_at_250_C": 12.9, "notes_on_the_results": {"doubts": ["Another proposed path, which might be lower, came to nothing in DFT."]}}}}, "inhibitor_on_the_clean_surfaces": {"SiO₂": {"whole_molecule": {"held_by": "2 hydrogen bonds between its N and the face's H", "bader_charge_of_the_bound_molecule_e": 0.17, "binding_energy_eV": {"r²SCAN+rVV10": -1.3, "rev-vdW-DF2": -1.23, "optB88-vdW": -1.45, "HSE06-D3(BJ)": -1.28, "ωB97M-V": -1.21, "spread": "0.24 eV (18%)"}, "vibrations": "calculated", "desorption": {"log10_prefactor_per_second_at_250_C": 20.2, "log10_rate_constant_per_second": {"r²SCAN+rVV10": [5.7, 8.5, 10.3], "rev-vdW-DF2": [6.5, 10.9], "optB88-vdW": [3.9, 7.0], "HSE06-D3(BJ)": [5.9, 8.6, 10.4], "ωB97M-V": [6.7, 9.3, 11.0]}}}, "fastest_reaction_by_r²SCAN+rVV10_at_250_C": {"equation": "O–H* + SiMe₂(NMe₂)₂ → O–SiMe₂(NMe₂)* + HNMe₂", "sort": "exchange of its NMe₂ with the face's O–H", "lengths_at_its_top_Å": {"O–H, parting": 1.95, "H–N, forming": 1.02}, "desorption_barrier_of_the_by_product_eV": {"r²SCAN+rVV10": 0.41, "optB88-vdW": 0.54, "HSE06-D3(BJ)": 0.41, "ωB97M-V": 0.45}, "vibrations": "calculated", "log10_prefactor_per_second_at_250_C": 11.3}}}, "inhibitor_layers": {"TaN(100)": {"form": "a layer of SiC₄H₁₂N and C₂H₆N from SiMe₂(NMe₂)₂, held by Si–N and N–Ta bonds (SiMe₂(NMe₂)₂ → SiC₄H₁₂N* + C₂H₆N*)", "doubts": ["Some of these results are doubtful; see the notes after them."], "molecules_in_the_cell": 2, "molecules_per_nm2": 1.3, "height_Å": 4.0, "bonds_to_the_face_of_its_largest_fragment": {"Si–N": {"for_each_molecule": 1.0, "mean_Å": 1.73}, "N–Ta": {"for_each_molecule": 1.0, "mean_Å": 2.4}}, "share_of_the_face_hidden_from_above": 0.8, "widest_opening_from_above_Å": 3.5, "widest_opening_with_one_missing_Å": 6.9, "energy_of_adding_the_first_eV": {"r²SCAN+rVV10": -2.71, "rev-vdW-DF2": -2.25, "optB88-vdW": -2.48, "spread": "0.46 eV (17%)"}, "loss_by_heat": {"equation": "C₄H₁₂NSi* → CH₃* + C₃H₉NSi*", "doubts": ["Only the scission of one of each molecule's Si–C bonds was searched. Its other bonds may part far sooner.", "Some of these results are doubtful; see the notes after them."], "reaction_energy_eV": {"r²SCAN+rVV10": 0.35, "rev-vdW-DF2": 0.48, "optB88-vdW": 0.48, "spread": "0.13 eV (37%)"}, "vibrations": "calculated and estimated", "log10_rate_of_crossing_its_top_per_molecule_per_second": {"r²SCAN+rVV10": [-5.2, 0.6], "rev-vdW-DF2": [-4.1, -0.9, 1.3], "optB88-vdW": [-5.1, 0.7]}, "notes_on_the_results": {"doubts": ["By r²SCAN+rVV10 at 250 °C its product mostly falls back, so its rate of crossing is an upper limit on its decomposing by this path.", "In C₄H₁₂NSi* → CH₃* + C₃H₉NSi* nothing was followed to the gas. Its products lie where the path ended, which may be far above their lowest places. So the molecule may decompose nearly as fast as it crosses that top."]}}, "loss_by_NH₃": {"equation": "C₄H₁₂NSi* + NH₃ → C₄H₁₄N₂Si + H*", "doubts": ["An estimate of a top's vibrations is raised by 0.13 eV at 500 K, which is the median excess of the calculated ones in like losses.", "Some of these results are doubtful; see the notes after them."], "reaction_energy_with_the_by_product_in_the_gas_eV": {"r²SCAN+rVV10": 1.44, "optB88-vdW": 1.38}, "vibrations": "calculated and estimated", "notes_on_the_results": {"doubts": ["A constrained structure stands in for its transition state, so its rate is rough.", "This is of NH₃'s binding. No bound state of the whole molecule was found."]}}, "notes_on_the_results": {"doubts": ["The program warned of the clean slab (uncompensated moments).", "The program warned of the cell with 1 molecule (changed order).", "The single point of the cell with 2 molecules lies 0.05 eV below its relaxation's last energy, so the two are in unlike electronic states.", "The program warned of the cell with 2 molecules (changed order).", "The program warned of the cell with 3 molecules (density in vacuum)."]}}, "SiO₂": {"form": "a layer of SiC₄H₁₂N from SiMe₂(NMe₂)₂, held by Si–O bonds, in place of some of the face's H (SiMe₂(NMe₂)₂ + H* → SiC₄H₁₂N* + C₂H₇N)", "molecules_in_the_cell": 3, "molecules_per_nm2": 2.1, "height_Å": 3.8, "bonds_to_the_face": {"Si–O": {"for_each_molecule": 1.0, "mean_Å": 1.68}}, "share_of_the_face_hidden_from_above": 0.74, "widest_opening_from_above_Å": 4.0, "widest_opening_with_one_missing_Å": 6.1, "face's_protons_left_in_the_cell": {"O–H": 3}, "energy_of_adding_the_first_eV": {"r²SCAN+rVV10": -1.47, "optB88-vdW": -1.56, "HSE06-D3(BJ)": -1.49, "ωB97M-V": -1.41}, "loss_by_heat": {"equation": "C₄H₁₂NOSi* + H* → C₄H₁₃NOSi", "doubts": ["Some of these results are doubtful; see the notes after them."], "reaction_energy_with_the_by_product_in_the_gas_eV": {"r²SCAN+rVV10": 2.52, "rev-vdW-DF2": 2.26, "optB88-vdW": 2.59, "HSE06-D3(BJ)": 2.54, "ωB97M-V": 2.56, "spread": "0.33 eV (13%)"}, "vibrations": "calculated", "log10_rate_per_molecule_per_second": {"r²SCAN+rVV10": [-11.2, -6.6, -3.4], "rev-vdW-DF2": [-9.2, -4.9, -2.0], "optB88-vdW": [-10.5, -5.7, -2.6], "HSE06-D3(BJ)": [-10.9, -6.3, -3.2], "ωB97M-V": [-10.9, -6.3, -3.2], "spread": [2.0]}, "notes_on_the_results": {"doubts": ["Another proposed path, which might be lower, came to nothing in DFT.", "A path with a saddle 0.22 eV lower was passed over, for its poorer product or its other stages.", "The layer is crowded, in that its weakest molecule gains 0.5 eV less than a lone one in r²SCAN+rVV10. Any one molecule's loss can relieve that, so a fast loss may only thin the layer."]}}, "loss_by_NH₃": {"equation": "C₄H₁₂NSi* + NH₃ → C₄H₁₄N₂Si + H*", "doubts": ["Some of these results are doubtful; see the notes after them."], "reaction_energy_with_the_by_product_in_the_gas_eV": {"r²SCAN+rVV10": 0.9, "rev-vdW-DF2": 0.76, "optB88-vdW": 1.04, "HSE06-D3(BJ)": 0.95, "ωB97M-V": 1.03, "spread": "0.28 eV (31%)"}, "vibrations": "calculated", "notes_on_the_results": {"doubts": ["The layer is crowded, in that its weakest molecule gains 0.5 eV less than a lone one in r²SCAN+rVV10. Any one molecule's loss can relieve that, so a fast loss may only thin the layer."]}}}}, "precursor_on_a_full_layer": {"SiO₂": {"whole_molecule": {"held_by": "no bond or hydrogen bond, going by distances", "shortest_distances_Å": {"its H to an inhibitor's H": 2.17}, "height_of_its_Ta_above_the_undisturbed_layer's_highest_heavy_atom_Å": 2.4, "bader_charge_of_the_bound_molecule_e": 0.01, "binding_energy_eV": {"r²SCAN+rVV10": -0.82, "rev-vdW-DF2": -0.76, "optB88-vdW": -1.15, "HSE06-D3(BJ)": -0.88, "ωB97M-V": -0.91, "spread": "0.39 eV (48%)"}, "vibrations": "estimated", "desorption": {"log10_prefactor_per_second_at_250_C": 19.6, "log10_rate_constant_per_second": {"r²SCAN+rVV10": [11.2, 12.8, "at once"], "rev-vdW-DF2": [12.0, "at once", "at once"], "optB88-vdW": [7.3, 9.7, 11.3], "HSE06-D3(BJ)": [10.5, 12.3, "at once"], "ωB97M-V": [10.1, 11.9, "at once"], "spread": [4.7, null, null]}}}, "fastest_reaction_by_r²SCAN+rVV10_at_250_C": {"equation": "O–H* + Ta(NMe₂)₅ → O–Ta(NMe₂)₄* + HNMe₂", "doubts": ["Some of these results are doubtful; see the notes after them."], "sort": "exchange of its NMe₂ with the face's O–H", "lengths_at_its_top_Å": {"O–H, parting": 1.58, "H–N, forming": 1.06, "Ta–O, forming": 2.98}, "reaction_energy_with_the_by_product_in_the_gas_eV": {"r²SCAN+rVV10": 0.68, "rev-vdW-DF2": 0.99, "optB88-vdW": 0.6, "HSE06-D3(BJ)": 0.75, "ωB97M-V": 0.39, "spread": "0.60 eV (88%)"}, "desorption_barrier_of_the_by_product_eV": {"r²SCAN+rVV10": 0.61, "rev-vdW-DF2": 0.47, "optB88-vdW": 0.64, "HSE06-D3(BJ)": 0.42, "ωB97M-V": 0.72, "spread": "0.30 eV (49%)"}, "vibrations": "calculated and estimated", "log10_prefactor_per_second_at_250_C": 9.9, "notes_on_the_results": {"doubts": ["Its saddle wasn't followed down to the reactants and the products."]}}, "other_reactions": [{"equation": "O–[C₄H₁₂NSi]* + Ta(NMe₂)₅ → O–Ta(NMe₂)₄* + [C₄H₁₂NSi]NMe₂, where the inhibitor's group is in square brackets", "doubts": ["Its way in between the inhibitors wasn't followed all the way from the gas, and may have a higher point.", "Some of these results are doubtful; see the notes after them."], "r²SCAN+rVV10": {"reaction_energy_with_the_by_product_in_the_gas_eV": 0.22}, "notes_on_the_results": {"doubts": ["Its saddle wasn't followed down to the reactants and the products."]}}]}}, "comparison": {"about": "These are calculated steps on ideal slabs, and no forecast of whether or where a film grows, even where the methods agree. A rule that we built on such steps called 22 of 50 published cases of selective deposition rightly (44%), where always saying “no selectivity” gets 25. What follows comes from the same states as the rates above. The precursor's uptake is how often an empty site gains it for at least a second. Where the bound molecule stays that long, every collision is assumed to count, less any that a calculated saddle before that state turns back. Otherwise it's the collisions times the chance of its likeliest reaction that leaves its central atom there. It has a range where a product can fall back or carry that atom off, or where the whole molecule, if it ignored its neighbours, would fill most sites but leaves within a second, as the further step that uses that state up takes a second or no time. Where r²SCAN+rVV10 has a by-product leave within that second, its calculated exit is the further step, and gives no range. By our own criterion the inhibitor stays where a lone molecule takes the layer's form within 100 s at 100 Pa, and then can't return to the gas within a second. A form that loses an H to a metal, or an acidic one to a bare metallic nitride's N or a metal's adsorbed O (whose hop to the metal is assumed), stays instead unless it's over 0.2 eV uphill in free energy, with that H adsorbed or gone as H₂ at 0.1 Pa, and always where we lack the H's energy. The layer is then taken to be complete, unless heat removes one of its molecules, or takes one over the top of a scission on a metal (other than a β hydrogen's), within a second, which may only thin it, and the precursor then has no rate. Nor has it where a form that wouldn't last crosses such a top, or loses one of two fragments other than H, sooner than it returns to the gas. Otherwise, where no form stays the surface is taken to be clean, though a few molecules may still break there, and where only another form does, whose layer wasn't calculated, the precursor has no rate. A layer is full by our own cut-off on what a further molecule gains, and a missing molecule's site is as it was before the inhibitor came. Further bonds, cross-links and reactions of a molecule's leftover ligands are left out, and only a few sorts of loss were searched. A form that has given off a by-product is assumed not to return, though on a hydroxylated oxide it might, by taking a neighbouring OH's proton.", "the_inhibitor's_fate": {"TaN(100)": {"note": "These leave out a possible way of decomposing, which wasn't searched.", "r²SCAN+rVV10": ["stays", "stays", "has no known fate (its layer's energies and a lone molecule's disagree)"]}, "SiO₂": {"r²SCAN+rVV10": ["stays", "stays", "stays"], "rev-vdW-DF2": ["stays", "stays", "stays"], "optB88-vdW": ["stays", "stays", "stays"], "HSE06-D3(BJ)": ["stays", "stays", "stays"], "ωB97M-V": ["stays", "stays", "stays"]}}, "log10_of_the_precursor's_uptake_on_TaN(100)_over_that_on_SiO₂": {"without the inhibitor": {"r²SCAN+rVV10": [0.0, 0.0, 0.0], "rev-vdW-DF2": [0.0, 0.0, 0.0], "optB88-vdW": [0.0, 0.0, 0.0], "spread": [0.0, 0.0, 0.0]}}, "at_250_C": {"the inhibitor": "By r²SCAN+rVV10, on TaN(100) the inhibitor stays, and on SiO₂ it stays. On TaN(100) heat breaks up a better-held molecule of the layer in very roughly 10^2 s (C₄H₁₂NSi* → CH₃* + C₃H₉NSi*, +0.4 eV), though its fragments may rejoin. What that leaves can differ from the calculated gap. On TaN(100) the layer may decompose far sooner than calculated, by a scission that wasn't searched. On TaN(100) each of its molecules keeps a reactive group on its Si, whose further reactions are left out. On SiO₂ one more molecule would still lower the free energy, by up to 0.5 eV, so a real layer may be denser, and may block better. On SiO₂ each of its molecules keeps a reactive group on its Si, whose further reactions are left out. By rev-vdW-DF2 and optB88-vdW, on TaN(100) it has no known fate (its layer's energies and a lone molecule's disagree). The film's own surface is like TaN(100), so in this model further doses of the inhibitor would fare on the film as they do there.", "without the inhibitor": "By r²SCAN+rVV10, on TaN(100) the precursor binds by 3.4 eV and stays, and is assumed to be taken up at every collision, which is an upper limit, as any barrier on its way in is left out. On TaN(100) its bound state already has a bond far longer than in the gas, and so is partly reacted. On TaN(100) the face has to rearrange to reach its bound state. On SiO₂ the precursor is taken up by reacting (O–H* + Ta(NMe₂)₅ → O–Ta(NMe₂)₄* + HNMe₂), at about 10^4 s⁻¹. Its calculated uptake is within tenfold on the two by all 3 methods. It's over 1 s⁻¹ on both by all 3 methods."}}, "run_times": {"about": "Measured hours of all the calculations that this pair draws on, most of which other records share. A card is a GPU.", "programs": ["dft", "dft", "PET-MAD-S 1.6.0", "dft-python", "simple-dftd3 1.7"], "r²SCAN+rVV10": {"core_hours": 6448.93}, "rev-vdW-DF2": {"core_hours": 268.04}, "optB88-vdW": {"core_hours": 321.04}, "HSE06-D3(BJ)": {"core_hours": 56.05, "card_hours": 0.07}, "ωB97M-V": {"core_hours": 144.38, "card_hours": 0.12}, "searches, and other runs": {"core_hours": 976.75, "card_hours": 0.23}}}